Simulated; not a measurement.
{"formula": "Sr2Pt4As3", "space_group": "I-4m2", "property": "plasma frequency and Fermi velocity", "method": {"name": "r²SCAN", "program": "The DFT code and BoltzTraP2 26.3.1", "known_error": "In our tests on 28 metals, its plasma frequencies missed the measured ones by 13% in the median and were mostly too high, most of all in the magnets Fe and FeSn, at 1.7 and 2.6 times the measured."}, "notes": ["BoltzTraP2 interpolated the bands from 1826 irreducible k-points. The sums over the Fermi surface are at 300 K, without spin–orbit coupling. The plasma frequency is Drude's, unscreened. All electrons are taken to have one mean free path λ, which isn't calculated. Correlations that make electrons heavier are left out."], "structure": {"cell": {"a": 4.307, "c": 20.065}, "sites": [["Sr", "4e", 0, 0, 0.1287], ["Pt", "4e", 0, 0, 0.3067], ["Pt", "4f", 0, 0.5, 0.5001], ["As", "2c", 0, 0.5, 0.25], ["As", "4e", 0, 0, 0.4274]], "relaxed_in": "r²SCAN", "starting_structure": "a calculated one, made by putting other elements into a structure from the Materials Project or the Crystallography Open Database and relaxing it with the learned potential PET-OMat"}, "values": {"plasma_frequency_eV": 3.05, "rms_fermi_velocity_1e5_m_per_s": 3.61, "resistivity_times_mean_free_path_1e-16_ohm_m2": 22.9, "lowest_plasma_frequency_eV": 1.66, "highest_plasma_frequency_eV": 3.55, "resistivity_times_mean_free_path_along_best_axis_1e-16_ohm_m2": 17.2, "resistivity_times_mean_free_path_along_worst_axis_1e-16_ohm_m2": 68.8}, "ground_state": {"method": "r²SCAN", "program": "dft", "energy_above_hull_meV_per_atom": 24, "magnetic_order": "none"}, "notes_on_the_results": {"notes": ["The plasma frequency is 3.55 eV in the ab plane and 1.66 along c, with a root mean square of 3.05. On their own k-mesh, these sums have 0.57 states per eV and atom at the Fermi level.", "The resistivity times λ is 17.2 × 10⁻¹⁶ Ω m² in the ab plane and 68.8 along c, with a harmonic mean of 22.9."]}, "run_times": {"this_property": ["r²SCAN single point with band energies, 2 runs (9 atoms, 243 k-points): 26 s (bands at 60 k-points) and 34 s (bands at 108 k-points) on 4 vCPUs (AMD EPYC).", "r²SCAN single point with band energies, 8 runs (9 atoms, 243 k-points): from 16 s (bands at 264 k-points) to 40 s (bands at 712 k-points) on 16 vCPUs (AMD EPYC), summing to 4.3 min.", "BoltzTraP2, band interpolation and Boltzmann transport, 5 runs (9 atoms): from 4 s (6 bands, 60 irreducible k-points) to 33 s (6 bands, 1,826 irreducible k-points) on 4 vCPUs (AMD EPYC), summing to 56 s.", "Together these used 76 vCPU-minutes."]}}